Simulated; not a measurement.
{"reaction": "[TiCl₃(OH)(H₂O)₂] + H⁺ + e⁻ ⇌ [TiCl₃(H₂O)₃]", "what": "Reduction of Ti(IV) with 3 × chloride, at a net charge of 0, to Ti(III), with a proton for each electron", "ligand": {"name": "chloride", "as_a_neutral_molecule": "HCl", "SMILES_without_its_movable_protons,_and_with_its_donors_numbered": "[Cl-:1]"}, "about": "An equilibrium in water at 25 °C and infinite dilution, of the sort that decides what wet etches, cleans and polishes dissolve and keep in solution. A complex here has one central atom, and is given in its lowest form found, with whatever number of bound waters that has. Ions and ligands are crossed to fill series, so many of these species would really precipitate, polymerise or react further, or form too slowly to be seen, and none of that is considered.", "series": ["Reduction of M(IV) with 3 × chloride, at a net charge of 0, to M(III), with a proton for each electron", "Reduction of Ti(IV) with 3 × L, at a net charge of 0, to Ti(III), with a proton for each electron", "Reduction of Ti(IV) with n × chloride, at a net charge of 0, to Ti(III), with a proton for each electron", "Reduction of Ti(IV) with 3 × chloride, at a net charge of q, to Ti(III), with a proton for each electron"], "method": {"solvent": "There are two models of the water, both inside a continuum. The fuller one gives each solute 12 explicit outer waters, beyond any that are bound to its centre. The other has no outer waters. The continuum has no hydrogen bonds, and hydrates small or highly charged ions too weakly, so without outer waters a reaction that neutralises charge is often too favourable by many powers of ten.", "structures": "The learned potential OrbMol-v2, with a cheap continuum and corrections from DFT, searched the number of bound waters, the donors, the protons' places, the shape and the conformation. The lowest forms were then relaxed in B3LYP-D4 by PySCF, in C-PCM water with SMD's radii, with def2-SVP on H to F, def2-TZVP on heavier atoms (less the main groups' f functions), and diffuse functions on N, chalcogens and halogens. They were ranked by their free energy in ωB97M-V, the main method, less 8 kJ/mol for each bound water, which is our estimate of its gain from outer waters. The lowest was given outer waters, as were any close second and any likely form with one or two more bound waters, which may last only among outer ones. The lowest of those was then taken, by that method and the potential's vibrations, or by DFT's own where those were in doubt. It's used in every method. The model with no outer waters uses the form from which that cluster was begun, which needn't be its own lowest. Except under its clusters, a species is described below as it is with no outer waters.", "outer_waters": "The learned potential searched about 250 arrangements of the outer waters on that form, and B3LYP-D4 relaxed the whole of the likeliest cluster in which the solute keeps its protons and ligands. Its vibrations are from one-sided differences of DFT's forces, less the potential's estimate of their anharmonic error. A solute X has the chemical potential of X(H₂O)₁₂, less that of (H₂O)₁₂ at a twelfth of the liquid's concentration. One minimum so stands for the liquid's many arrangements. Bound waters may come off as it relaxes, which leaves more than 12 outer ones, and those further ones are subtracted at water's own chemical potential. The solute's conformation isn't searched again among the waters, so it may keep an inner hydrogen bond that they would really open. A free ligand, or an ion with only water's ligands, usually has the mean of two or three independent searches. Any CCSD(T) value with outer waters is ωB97M-V's, plus what CCSD(T) changes in the reaction without them, in which each proton is for this counted as H₃O⁺ less H₂O. There is none if a species has another form among the waters.", "free_energies": "All methods share the terms for nuclear motion: a rigid rotor with B3LYP-D4's unscaled harmonic vibrations, from differences of its forces, with Grimme's free-rotor entropy for modes under about 100 cm⁻¹. Small imaginary wavenumbers, which waters' nearly free turns often give, count as real. The terms include the spin's multiplicity and the symmetry number, which for a complex and its clusters is that of its donors on the nearest ideal polyhedron, halved if it's chiral and its ligand isn't. A linear complex has the whole molecule's, if that is larger. Other forms, conformers and orbital degeneracy aren't counted. Solutes are at 1 mol/L, and water is the pure liquid.", "stand_ins": "So it searched again, with a closed-shell element standing in for the centre, for the outer waters of [TiCl₃(OH)(H₂O)₂], and for the outer waters of [TiCl₃(H₂O)₃]. DFT relaxed both results with the real element, and the second was taken if it was clearly lower or a new form.", "energies": "Final energies are single points by PySCF, in the def2-TZVPD basis with density fitting, in SMD's continuum of water at 25 °C, with SMD18's radii for Br and I and at least 2 Å for each metal. Elements past Kr have def2's scalar-relativistic core potentials, and there is no other relativity, no spin–orbit coupling and no counterpoise correction. The second continuum is C-PCM, with 1.2 times the van der Waals radii (1.32 Å for H, and at least 2.4 Å for metals) and no surface tensions. The values in a vacuum are on the same structures. There most ions with two or more negative charges don't bind their last electrons, which only the basis holds in. Open shells are unrestricted. Several fillings of the centre's open shell were tried where its levels lie close.", "water": "With outer waters, a water molecule's chemical potential is the step from (H₂O)₁₂ to (H₂O)₁₃, by the means of about 16 searches of each. Without them, it's that of one molecule in the continuum, at 55.34 mol/L.", "electrons": "The electron is at the standard hydrogen electrode, with H₂ gas at 1 bar calculated in the same method.", "properties": "Charges, spins and Wiberg's bond orders are of ωB97M-V's orbitals in SMD, in intrinsic atomic orbitals that are built on the free atoms' Hartree–Fock orbitals. The frontier levels are that calculation's too, where the lowest empty one is often a diffuse state, and the dipole is about the centre of mass.", "tests": "Of 464 species that were searched again with twice the starts, 13 came out over 14 kJ/mol lower with outer waters, which is 2.5 powers of ten in a constant, and 13 as much higher. The largest fall was 25 kJ/mol. Of 925 searches of outer waters on ions that had several, 1 ended over 25 kJ/mol above their middle one, or the lower of two. Such a stray is left out, but wouldn't be noticed in a complex with a ligand, which nearly always has only one. In 189 reactions with no outer waters, ωB97M-V/def2-QZVPPD was 2.9 kJ/mol from the main method on average (4.2% of their free energies' mean size). In 189 reactions with no outer waters, ωB97M-V by Psi4 was 0.9 kJ/mol from the main method on average (1.3% of their free energies' mean size).", "runs": "The runs below include those on rival forms, whose warnings needn't apply to the forms that are used."}, "results": [{"model": "with 12 outer waters", "equation": "[TiCl₃(OH)(H₂O)₂] + H⁺ + e⁻ ⇌ [TiCl₃(H₂O)₃]", "known_error": "Against 76 potentials that were measured, or follow from measured constants, ωB97M-V's values with 12 outer waters were 0.20 V off on average (34% of their mean size), with a mean error of +0.12. The other methods' average misses were: PBE0-D3(BJ) 0.19, r²SCAN-D4 0.31, CCSD(T) 0.08 (on 12). Between like-charged cases that differ only in the ion or the ligand, the 104 changes were off by 35% of their measured mean size, and 96% of the 83 of 0.2 V or more had the right sign. Within one oxidation state, the 46 changes were off by 14% of their measured mean size, and 100% of the 35 of 0.2 V or more had the right sign. The check of ωB97M-V, whose marks were 0.3 V, 50% and 85%, was passed. For the 4 with this case's charges, the mean error was +0.08. For the 6 with this ligand, the mean error was +0.02, with a standard deviation of 0.19. Too few have this ion to give an error for those.", "scatter": "Independent searches of one solute's outer waters scatter by about 6 kJ/mol, which here is a standard deviation of about 0.08 in the value.", "standard potential against the hydrogen electrode, in V": {"ωB97M-V": 0.33, "PBE0-D3(BJ)": 0.2, "r²SCAN-D4": -0.37}, "agreement": "The 3 methods differ in sign, and span 0.70, or 212% of ωB97M-V's value. They share the structures and the model of the water, whose errors aren't in that spread."}, {"model": "with no outer waters", "equation": "[TiCl₃(OH)(H₂O)₂] + H⁺ + e⁻ ⇌ [TiCl₃(H₂O)₃]", "known_error": "Against 76 potentials that were measured, or follow from measured constants, ωB97M-V's values with no outer waters were 0.47 V off on average (83% of their mean size), with a mean error of +0.43. The other methods' average misses were: PBE0-D3(BJ) 0.36, r²SCAN-D4 0.27, LC-ωPBE-D3(BJ) 0.44, CCSD(T) 0.29 (on 12). Between like-charged cases that differ only in the ion or the ligand, the 104 changes were off by 29% of their measured mean size, and 99% of the 83 of 0.2 V or more had the right sign. Within one oxidation state, the 46 changes were off by 18% of their measured mean size, and 100% of the 35 of 0.2 V or more had the right sign. The check of ωB97M-V, whose marks were 0.3 V, 50% and 85%, was missed. For the 4 with this case's charges, the mean error was +0.25. For the 6 with this ligand, the mean error was +0.51, with a standard deviation of 0.38. Too few have this ion to give an error for those.", "standard potential against the hydrogen electrode, in V": {"ωB97M-V": 0.48, "PBE0-D3(BJ)": 0.26, "r²SCAN-D4": -0.28, "LC-ωPBE-D3(BJ)": 0.59}, "agreement": "The 4 methods differ in sign, and span 0.87, or 181% of ωB97M-V's value. They share the structures and the model of the water, whose errors aren't in that spread.", "in_another_continuum": {"ωB97M-V in C-PCM": 0.51}}], "change_per_unit_of_pH_V": -0.059, "free_energy's_parts_kJ_per_mol, with H₂ as the reductant": {"ωB97M-V energy in a vacuum": -39.3, "ωB97M-V SMD solvation": -32.6, "B3LYP-D4 nuclear motion, with spin and symmetry": 25.5, "total with no outer waters": -46.4, "ωB97M-V change to the model with outer waters": 14.3, "total with 12 outer waters": -32.1}, "species": [{"species": "[TiCl₃(OH)(H₂O)₂]", "spin": "singlet", "coordination_number": 6, "shape": "distorted octahedral", "opposite_each_other": ["Cl and Cl", "Cl and H₂O", "H₂O and OH"], "bonds_to_the_centre": [{"donor": "Cl", "B3LYP-D4_lengths_Å": [2.271, 2.34, 2.34], "ωB97M-V_bond_orders": [0.93, 0.74, 0.74]}, {"donor": "OH", "B3LYP-D4_lengths_Å": [1.772], "ωB97M-V_bond_orders": [1.22]}, {"donor": "H₂O", "B3LYP-D4_lengths_Å": [2.198, 2.205], "ωB97M-V_bond_orders": [0.29, 0.28]}], "ωB97M-V_charges_e": {"Ti": 1.21, "Cl, on average": -0.45, "H₂O, on average": 0.17, "OH": -0.21}, "most_positive_proton": {"on": "O", "ωB97M-V_charge_e": 0.436, "B3LYP-D4_bond_length_Å": 0.972}, "ωB97M-V_levels_eV": {"highest filled": -10.396, "lowest empty": -1.041}, "ωB97M-V_dipole_D": 11.37, "ωB97M-V_SMD_solvation_energy_kJ_per_mol": -110.0, "B3LYP-D4_zero_point_energy_kJ_per_mol": 171.1, "symmetry_number": 1, "searched": {"relaxations by the learned potential": 352, "constitutions ranked by DFT": 17, "forms that DFT began to relax": 9}, "other_forms": [{"form": "[TiCl₃(OH)(H₂O)]", "spin": "singlet", "shape": "trigonal bipyramidal", "donors": {"Cl": 3, "H₂O": 1, "OH": 1}, "free_energy_above_it_with_no_outer_waters_kJ_per_mol": {"ωB97M-V": 23.4, "PBE0-D3(BJ)": 17.4, "r²SCAN-D4": 20.8, "LC-ωPBE-D3(BJ)": 21.3}}], "B3LYP-D4_harmonic_wavenumbers_cm⁻¹": "76 97 100 115 147 171 180 191 198 212 216 248 253 279 318 333 335 367 386 439 588 629 733 1563 1568 3729 3736 3771 3806 3815", "B3LYP-D4_atoms_Å": "Ti 0.000 0.000 0.000; Cl 2.243 0.283 0.214; Cl -0.600 1.227 1.900; Cl 0.034 -0.663 -2.244; O -0.213 1.977 -0.935; O -0.139 -1.616 0.714; O -2.182 -0.044 -0.312; H -0.468 2.037 -1.871; H -0.700 2.676 -0.468; H -0.877 -2.229 0.868; H -2.498 -0.016 -1.231; H -2.711 0.610 0.176", "its_clusters_with_outer_waters": [{"hydrogen_bonds_given_to_the_outer_waters": 5, "hydrogen_bonds_taken_from_them": 4, "ωB97M-V_charge_on_them_e": 0.32, "B3LYP-D4_bonds_to_the_centre_Å": {"Cl": [2.349, 2.387, 2.437], "OH": [1.744], "H₂O": [2.036, 2.123]}, "ωB97M-V_chemical_potential_less_that_with_no_outer_waters_kJ_per_mol": -24.7}], "the_first_cluster's_B3LYP-D4_atoms_Å": "Ti 0.000 0.000 0.000; Cl 2.251 -0.366 0.562; Cl -0.452 0.883 2.226; Cl 0.508 -0.366 -2.303; O 0.336 2.061 -0.385; O -0.667 -1.566 0.381; O -1.879 0.543 -0.568; H 0.599 2.390 -1.281; H -0.254 2.747 0.030; H -1.613 -1.898 0.615; H -2.586 -0.112 -0.807; H -2.173 1.439 -0.887; O -1.317 3.866 0.761; H -0.722 4.576 1.125; H -1.643 3.388 1.540; O -3.742 0.200 2.080; H -4.179 0.634 1.312; H -2.835 0.557 2.088; O 1.909 3.278 2.486; H 1.301 2.544 2.286; H 2.608 3.249 1.786; O -2.920 2.904 -1.208; H -2.401 3.477 -0.598; H -2.824 3.283 -2.095; O 3.924 3.429 0.626; H 3.808 2.879 -0.189; H 3.956 4.344 0.307; O -3.929 -0.974 -1.443; H -3.593 -0.830 -2.358; H -4.521 -0.223 -1.221; O 0.476 5.523 1.894; H 0.995 6.052 1.270; H 1.058 4.753 2.131; O -4.984 1.305 -0.221; H -5.858 1.719 -0.159; H -4.384 1.995 -0.582; O -3.092 -2.220 0.905; H -3.467 -2.025 0.020; H -3.366 -1.426 1.431; O -2.482 -0.573 -3.757; H -2.654 0.261 -4.221; H -1.610 -0.444 -3.335; O 1.270 2.923 -2.766; H 0.907 2.484 -3.552; H 1.252 3.873 -2.964; O 3.564 1.796 -1.560; H 2.809 2.181 -2.054; H 3.179 1.041 -1.078"}, {"species": "[TiCl₃(H₂O)₃]", "spin": "doublet", "spins_tried": ["doublet"], "ωB97M-V_⟨S²⟩": 0.752, "coordination_number": 6, "shape": "octahedral", "opposite_each_other": ["Cl and Cl", "Cl and H₂O", "H₂O and H₂O"], "bonds_to_the_centre": [{"donor": "Cl", "B3LYP-D4_lengths_Å": [2.321, 2.413, 2.413], "ωB97M-V_bond_orders": [0.81, 0.58, 0.58]}, {"donor": "H₂O", "B3LYP-D4_lengths_Å": [2.109, 2.111, 2.188], "ωB97M-V_bond_orders": [0.36, 0.36, 0.29]}], "ωB97M-V_charges_e": {"Ti": 1.17, "Cl, on average": -0.57, "H₂O, on average": 0.18}, "ωB97M-V_spin_on_the_centre": 0.97, "most_positive_proton": {"on": "O", "ωB97M-V_charge_e": 0.44, "B3LYP-D4_bond_length_Å": 0.972}, "ωB97M-V_levels_eV": {"highest filled": -8.582, "lowest empty": 0.105}, "ωB97M-V_dipole_D": 10.8, "ωB97M-V_SMD_solvation_energy_kJ_per_mol": -142.6, "B3LYP-D4_zero_point_energy_kJ_per_mol": 199.6, "symmetry_number": 2, "searched": {"relaxations by the learned potential": 176, "constitutions ranked by DFT": 8, "forms that DFT began to relax": 9}, "B3LYP-D4_harmonic_wavenumbers_cm⁻¹": "33i 75 96 114 117 137 138 148 158 164 191 204 212 228 239 294 307 332 359 388 401 541 566 594 1560 1566 1573 3731 3735 3736 3811 3814 3815", "B3LYP-D4_atoms_Å": "Ti 0.000 0.000 0.000; Cl 2.032 1.066 -0.749; Cl -1.032 1.883 0.880; Cl -1.739 -1.593 0.509; O 0.964 -0.508 1.805; O -0.828 0.268 -1.924; O 0.979 -1.772 -0.831; H 0.703 -1.281 2.334; H 1.919 -0.382 1.930; H -0.295 0.562 -2.680; H -1.530 -0.307 -2.271; H 0.418 -2.505 -1.135; H 1.654 -1.633 -1.517", "its_clusters_with_outer_waters": [{"hydrogen_bonds_given_to_the_outer_waters": 5, "hydrogen_bonds_taken_from_them": 5, "ωB97M-V_charge_on_them_e": 0.27, "B3LYP-D4_bonds_to_the_centre_Å": {"Cl": [2.339, 2.453, 2.491], "H₂O": [2.061, 2.093, 2.163]}, "ωB97M-V_chemical_potential_less_that_with_no_outer_waters_kJ_per_mol": -10.5}], "the_first_cluster's_B3LYP-D4_atoms_Å": "Ti 0.000 0.000 0.000; Cl 1.946 0.679 -1.330; Cl -0.700 2.176 0.498; Cl -1.833 -1.073 1.302; O 1.237 -0.133 1.684; O -1.136 -0.180 -1.710; O 0.617 -2.029 -0.428; H 0.999 -0.762 2.409; H 2.227 -0.180 1.568; H -0.736 -0.195 -2.626; H -1.962 -0.745 -1.787; H -0.055 -2.700 -0.225; H 1.485 -2.370 -0.019; O 2.836 -2.907 0.585; H 3.351 -3.448 -0.064; H 2.618 -3.468 1.371; O 0.337 -2.018 3.431; H 0.168 -1.785 4.358; H -0.534 -1.974 2.987; O -2.355 -2.298 -4.750; H -1.764 -3.094 -4.703; H -2.925 -2.431 -5.523; O 3.852 -0.466 1.209; H 3.634 -1.401 0.967; H 3.893 -0.001 0.357; O -0.235 -0.523 -4.202; H -1.022 -0.999 -4.544; H 0.369 -1.256 -3.933; O 1.203 -2.640 -3.140; H 0.955 -2.442 -2.211; H 2.158 -2.419 -3.184; O 2.020 -4.146 2.860; H 1.357 -3.463 3.114; H 1.510 -4.961 2.735; O -0.523 -4.295 -4.469; H -0.790 -5.018 -3.881; H 0.161 -3.790 -3.968; O 3.763 -1.621 -2.756; H 3.332 -0.881 -2.280; H 4.313 -1.208 -3.439; O -3.230 -1.733 -2.183; H -3.071 -2.536 -1.637; H -3.006 -1.991 -3.107; O 4.312 -3.991 -1.423; H 3.875 -4.693 -1.927; H 4.184 -3.175 -1.958; O -2.666 -3.740 -0.324; H -2.372 -3.046 0.300; H -1.865 -4.253 -0.514"}], "run_times": ["a search by a learned potential (OrbMol-v2, with a cheap continuum), with single points by B3LYP-D4 in C-PCM water in PySCF, 2 runs (3 to 15 atoms): 18 to 170 s each on 8 vCPUs (AMD EPYC).", "relaxation of the likeliest forms by B3LYP-D4 in C-PCM water, in PySCF, 2 runs (12 to 16 atoms): 522 to 1,044 s each on 8 vCPUs (AMD EPYC).", "a search by a learned potential (OrbMol-v2, with a cheap continuum), with single points and forces by B3LYP-D4 in C-PCM water in PySCF, 2 runs (15 to 16 atoms): 159 to 311 s each on 8 vCPUs (AMD EPYC).", "relaxation of the likeliest forms by B3LYP-D4 in C-PCM water, in PySCF (3 atoms): 17 s on 4 vCPUs (AMD EPYC).", "vibrations by B3LYP-D4 in C-PCM water, in PySCF, 3 runs (2 to 9 atoms): 5 to 251 s each on 4 vCPUs (AMD EPYC).", "def2-TZVPD single points in PySCF, in four functionals in SMD water, and in ωB97M-V also in C-PCM and a vacuum, 10 runs (2 to 13 atoms): 5 to 433 s each on 4 vCPUs (AMD EPYC, Intel Xeon).", "vibrations by B3LYP-D4 in C-PCM water, in PySCF, 2 runs (12 to 13 atoms): 179 to 216 s each on 16 vCPUs (Intel Xeon).", "a search for forms with more bound waters by a learned potential (OrbMol-v2, with a cheap continuum), with single points by B3LYP-D4 in C-PCM water in PySCF (15 atoms): 44 s on 8 vCPUs (AMD EPYC).", "a search of outer waters by a learned potential (OrbMol-v2, with a cheap continuum), 2 runs (48 to 49 atoms): 898 to 1,095 s each on 32 vCPUs (AMD EPYC).", "relaxation with outer waters by B3LYP-D4 in C-PCM water, in PySCF, 4 runs (48 to 49 atoms): 723 to 1,755 s each on 16 vCPUs (AMD EPYC, Intel Xeon).", "a search of outer waters by a learned potential (OrbMol-v2, with a cheap continuum), with a closed-shell stand-in for the centre, 2 runs (48 to 49 atoms): 570 to 1,041 s each on 32 vCPUs (AMD EPYC, Intel Xeon).", "vibrations with outer waters by B3LYP-D4 in C-PCM water, in PySCF, 5 runs (48 to 49 atoms): 1,608 to 1,951 s each on 32 vCPUs (AMD EPYC, Intel Xeon).", "def2-TZVPD single points in PySCF, in three functionals in SMD water, 2 runs (48 to 49 atoms): 1,476 to 1,691 s each on 16 vCPUs (Intel Xeon).", "relaxation by B3LYP-D4 in C-PCM water, in PySCF (2 atoms): 17 s on 4 vCPUs (AMD EPYC)."]}